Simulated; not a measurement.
{"formula": "CaMnOS", "space_group": "Cmc2_1", "property": "effective masses", "method": {"name": "r²SCAN without spin–orbit coupling or phonons, as the bare bands' conductivity masses, averaged over each edge's carriers at 300 K", "program": "The DFT code and BoltzTraP2 26.3.1", "known_error": "We have no test on magnets or on bands as narrow as its holes', whose masses depend strongly on the functional, and whose real carriers often hop as small polarons."}, "notes": ["A carrier's mass is the harmonic mean over directions.", "The distance to the next band is the least at one k-point, among the states within 0.1 eV of the edge.", "The masses are averaged over magnetic domains.", "The moments are held in their order, which a real crystal may have lost at 300 K. Another order, even of nearly the same energy, can halve or double a heavy mass.", "The remaining notes are on the crystal's structure and ground state.", "r²SCAN can choose the wrong magnetic order, or give one to a crystal that really has none."], "caution": "The crystal's structure or ground state is in some doubt; see the notes after the results.", "structure": {"cell": {"a": 3.765, "b": 13.369, "c": 5.754}, "sites": [["Ca", "4a", 0, 0.1643, 0], ["Mn", "4a", 0, 0.4408, 0.0922], ["O", "4a", 0, 0.429, 0.4382], ["S", "4a", 0, 0.1675, 0.4936]], "relaxed_in": "r²SCAN", "starting_structure": "a calculated one from the Open Quantum Materials Database"}, "values": {"electron_mass_mₑ": 1.4, "electron_masses_by_direction_mₑ": {"along a": 0.7, "along c": 2.2, "along b": 4.4}, "electron_density_of_states_mass_mₑ": 1.8, "effective_density_of_conduction_states_at_300_K_per_cm3": 5.9e+19, "distance_to_the_next_conduction_band_of_its_spin_eV": 0.02, "hole_mass_mₑ": 3.3, "hole_masses_by_direction_mₑ": {"along c": 1.5, "along a": 6.6, "along b": 11}, "hole_density_of_states_mass_mₑ": 8.4, "effective_density_of_valence_states_at_300_K_per_cm3": 6.1e+20, "distance_to_the_next_valence_band_of_its_spin_eV": 0.0}, "ground_state": {"method": "r²SCAN", "program": "dft", "energy_above_hull_meV_per_atom": 0, "magnetic_order": "antiferromagnetic"}, "notes_on_the_results": {"notes": ["Two bands of one spin meet at the valence top, to within 5 meV.", "The magnetic cell is twice as large as the crystal's primitive cell. That folds the bands, so the next band can be the same one, brought from another wavevector.", "The remaining notes are on the crystal's structure and ground state.", "Without a U, the gap in r²SCAN of a compound with moments on an open d shell can be several times too narrow."]}, "run_times": {"this_property": ["r²SCAN single point with band energies, 6 runs (16 atoms, 150 k-points, spin-polarised): from 14 s (bands at 1 k-point) to 76 s (bands at 256 k-points) on 16 vCPUs (AMD EPYC), summing to 4.8 min.", "BoltzTraP2, band interpolation and Boltzmann transport (16 atoms, 20 bands, 567 irreducible k-points): 12 s on 4 vCPUs (AMD EPYC).", "Together these used 78 vCPU-minutes."]}}